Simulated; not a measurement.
{"formula": "GaBr2", "space_group": "Pnna", "property": "lattice thermal conductivity", "of": {"temperature_K": 600}, "method": {"name": "the phonons' Boltzmann equation with three-phonon, four-phonon and isotope scattering, and wave-like tunnelling between branches, on forces from r²SCAN+rVV10", "program": "The DFT code, phono3py 4.13 and FourPhonon 1.3, with our own scripts for the force constants", "known_error": "In our tests near 300 K, some in PBEsol, crystals that were too anharmonic for this method or had imaginary modes came out at 0.3 to 4 times the measured value."}, "notes": ["An element's sites are numbered in the order in which the structure lists them.", "Wavevectors q are in the reciprocal axes of the conventional cell.", "The remaining notes are on the crystal's structure and ground state.", "The gap of a halide in r²SCAN+rVV10 is typically 25 to 35% too narrow, by our tests."], "caution": "Some of these results are doubtful; see the notes after them.", "structure": {"cell": {"a": 7.51, "b": 9.819, "c": 9.962}, "sites": [["Ga", "4c", 0.25, 0, 0.1808], ["Ga", "4d", 0.6422, 0.25, 0.25], ["Br", "8e", 0.0013, 0.0458, 0.3153], ["Br", "8e", 0.1635, 0.6859, 0.4512]], "relaxed_in": "r²SCAN+rVV10", "starting_structure": "a calculated one from the Materials Project"}, "values": {"conductivity_W_per_m_K": null}, "ground_state": {"method": "r²SCAN+rVV10", "program": "dft", "energy_above_hull_meV_per_atom": 21, "magnetic_order": "none"}, "notes_on_the_results": {"notes": ["The conductivity isn't settled, since in displacements as large as thermal motion's at 600 K the cubic forces are 30.9% of the harmonic ones, and we trust force constants of the lattice at rest only up to 30%. The fitted force constants give no imaginary phonon.", "Its phonons' widths are on average 37.0% of their frequencies, counting none as over 100%, where we trust this perturbation theory only up to 8%. Without four-phonon scattering, whose calculated rates are unsure once they are so high, the mean width would be 14.8%. The solution itself came to 0.21 W/(m K), as a mean over directions. That and the figures below may be far off, and count as no values. In our tests, crystals that were too anharmonic mostly came out at 0.4 to 0.9 times their measured conductivities, but CuI at 4 times. The force constants were fitted to the forces in 58 randomly displaced supercells, with Born charges found by perturbation theory with r²SCAN.", "By direction, the solution came to 0.22 W/(m K) along a, 0.22 along b and 0.17 along c.", "The heat capacity is 1.34 MJ/(m³ K). In displacements as large as classical thermal motion's, the cubic forces are 31% of the harmonic ones. The strongest bonds set that figure, which says little of a loosely held atom. Over all the modes, most of which carry little heat, the phonons' widths are on average 37.0% of their frequencies, and would be 14.8% without four-phonon scattering. Four-phonon collisions make 38% of the scattering of those that carry the heat.", "Half of the heat is carried by phonons below 18 cm⁻¹, and nine tenths below 72, in a spectrum that reaches 293 and whose widest gap runs from 117 to 202. Half is carried by free paths of over 1.7 nm, in modes that hold 0.65% of the heat capacity. Half is carried by phonons that are faster than 1.1 km/s, and half by those that live longer than 1.4 ps. These medians follow whichever modes still carry the heat, so more scattering can raise them.", "By frequency, in steps of 50 cm⁻¹ from zero, the shares of the heat are 86, 7, 1, 0, 0 and 6%. By branch, counted from the lowest at each wavevector, the first 6 carry 23, 28, 18, 5, 1 and 2%, and the other 66 together 22%.", "These are the 8 modes with the largest shares of the heat on this mesh of 245 wavevectors, each with its number of equivalent wavevectors, its frequency, speed and lifetime, and their joint share: branch 3 at q = (0, 1/7, 0), ×2, 12 cm⁻¹, 2.3 km/s, 5.5 ps, 4.4%; branch 2 at q = (1/7, 1/7, 0), ×4, 12 cm⁻¹, 1.4 km/s, 5.0 ps, 3.3%; branch 2 at q = (0, 1/7, 1/5), ×4, 11 cm⁻¹, 1.4 km/s, 3.6 ps, 2.6%; branch 3 at q = (1/7, 0, 0), ×2, 17 cm⁻¹, 2.4 km/s, 1.8 ps, 2.4%; branch 3 at q = (0, 0, 1/5), ×2, 16 cm⁻¹, 2.3 km/s, 1.9 ps, 2.4%; branch 2 at q = (1/7, 0, 0), ×2, 9 cm⁻¹, 1.4 km/s, 5.8 ps, 2.4%; branch 1 at q = (1/7, 1/7, 1/5), ×8, 13 cm⁻¹, 1.2 km/s, 2.5 ps, 2.3%; branch 2 at q = (0, 1/7, 0), ×2, 6 cm⁻¹, 1.3 km/s, 8.5 ps, 2.3%. The modes nearest Γ also stand for the longer waves that the mesh misses, so their shares, and those of the lowest frequencies, depend on the mesh. The four-phonon rates are sampled at random, so the lifetime and share of a mode that is scattered mostly that way can be far off.", "It would be 17% higher without four-phonon scattering, the same with one isotope of each element, and the same by relaxation times. Tunnelling between modes gives 80% of it, or 0.16 W/(m K), which is left out of the shares of the heat above. Our own correction for the longest sound waves, which phono3py's mesh samples poorly, gives 3% of the conductivity. In grains of 100 nm, whose walls scatter every phonon, it is 0.20 W/(m K), or 95% as much. That includes 0.16 W/(m K) of tunnelling, which was calculated again with the walls' scattering added to the modes' widths. Of the heat in those grains, tunnelling aside, half is carried below 18 cm⁻¹ and nine tenths below 74, and the lowest three branches carry 69%. With tunnelling, the conductivity within such a grain is 0.22 W/(m K) along a, 0.22 along b and 0.17 along c. Tunnelling isn't calculated again for the mean values without four-phonon scattering and with one isotope of each element, but is held at 0.16 W/(m K).", "By the fitted force constants, the lowest optical mode at Γ is 19 cm⁻¹, moving the atoms mostly along b, with 58% of its kinetic energy on Br (34% on Br2 and 24% on Br1) and 42% on Ga (33% on Ga2); and the lowest mode of the waves that double the cell, at q = (0, 0, 1/2), is 13 cm⁻¹, moving the atoms mostly along b, with 65% of its kinetic energy on Br (33% on Br2 and 32% on Br1) and 35% on Ga (21% on Ga2 and 14% on Ga1). Under 40 cm⁻¹ the fit can be off by tens of cm⁻¹, and can hide a weak instability. A mode can be low because its atoms are heavy, so these shares needn't show which atom is held most loosely.", "At 600 K its phonons are strongly damped. Heat then also shifts their frequencies, which is left out, and can change the value by a third or more.", "A separate calculation of its harmonic spectrum, by frozen waves, found no imaginary mode at its own wavevectors.", "The remaining notes are on the crystal's structure and ground state.", "The crystal lies 21 meV per atom above another structure of this formula, one from Alexandria in space group C2/m."]}, "run_times": {"this_property": ["Drawing of randomly displaced supercells: 2 s on 4 vCPUs (Intel Xeon).", "r²SCAN+rVV10 single point, 62 runs: from 6 s (72 atoms, 1 k-point) to 36 s (120 atoms, 4 k-points) on 16 vCPUs (AMD EPYC), summing to 15 min.", "r²SCAN DFPT permittivity and Born charges with their ground state (24 atoms, 3×3×3 k-mesh, further k-points of its own for the field's response): 22 s on 16 vCPUs (AMD EPYC).", "phono3py and FourPhonon, phonon Boltzmann transport with three-phonon scattering and randomly sampled four-phonon processes, after a fit of force constants to given forces (24 atoms, 245 three-phonon q-points): 5.0 min on 16 vCPUs (AMD EPYC).", "Together these used 5.3 vCPU-hours."]}}